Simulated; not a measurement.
{"formula": "C26H30N12O8", "space_group": "P-1", "property": "spin–orbit splittings at the band edges", "method": {"name": "r²SCAN with spin–orbit coupling", "program": "dft", "known_error": "In our tests on 11 semiconductors with no atom heavier than tellurium, r²SCAN's split-off energies were typically 5% under the measured ones (in Carrier and Wei, arXiv:cond-mat/0403409), while its gaps are usually too narrow, and its spin splittings have had only one test against measurement (Sakano et al., arXiv:1205.3005)."}, "notes": ["The bands, and so the gap, were made self-consistent with spin–orbit coupling, with no atom moved.", "The crystal has an inversion, which with time reversal keeps every level twofold, so no band's spins are split.", "Coordinates of k are in the reciprocal axes of the conventional cell.", "The remaining notes are on the crystal's structure and ground state.", "In a crystal of molecules, the gap in r²SCAN+rVV10 was typically 35 to 45% narrower than by G₀W₀ in our tests."], "structure": {"cell": {"a": 5.101, "b": 11.379, "c": 12.12, "alpha": 74.41, "beta": 87.32, "gamma": 86.57}, "sites": [["C", "2i", 0.0073, 0.496, 0.3411], ["C", "2i", 0.0203, 0.8335, 0.5373], ["C", "2i", 0.038, 0.1534, 0.0962], ["C", "2i", 0.0644, 0.8394, 0.3162], ["C", "2i", 0.1039, 0.4787, 0.4614], ["C", "2i", 0.1454, 0.1008, 0.6405], ["C", "2i", 0.1868, 0.774, 0.9683], ["C", "2i", 0.192, 0.4419, 0.2652], ["C", "2i", 0.2324, 0.7751, 0.4935], ["C", "2i", 0.3473, 0.028, 0.7201], ["C", "2i", 0.3588, 0.7072, 0.9128], ["C", "2i", 0.4099, 0.3606, 0.9234], ["C", "2i", 0.4187, 0.7074, 0.1309], ["H", "2i", 0.0055, 0.8297, 0.6279], ["H", "2i", 0.0249, 0.4064, 0.7019], ["H", "2i", 0.0785, 0.8437, 0.2257], ["H", "2i", 0.162, 0.3825, 0.4987], ["H", "2i", 0.1843, 0.5432, 0.6578], ["H", "2i", 0.1696, 0.0882, 0.9602], ["H", "2i", 0.2345, 0.4213, 0.1118], ["H", "2i", 0.282, 0.5292, 0.4568], ["H", "2i", 0.2468, 0.4167, 0.8798], ["H", "2i", 0.3402, 0.0932, 0.2731], ["H", "2i", 0.3362, 0.7076, 0.8244], ["H", "2i", 0.3526, 0.0392, 0.0857], ["H", "2i", 0.3857, 0.7253, 0.5494], ["H", "2i", 0.445, 0.7082, 0.2192], ["H", "2i", 0.5038, 0.9538, 0.5948], ["O", "2i", 0.0675, 0.1587, 0.1957], ["O", "2i", 0.1034, 0.4594, 0.1605], ["O", "2i", 0.3557, 0.0377, 0.8197], ["O", "2i", 0.4016, 0.3882, 0.2954], ["N", "2i", 0.169, 0.104, 0.5295], ["N", "2i", 0.1964, 0.088, 0.0425], ["N", "2i", 0.2168, 0.7744, 0.0769], ["N", "2i", 0.2544, 0.7771, 0.383], ["N", "2i", 0.4399, 0.3597, 0.0324], ["N", "2i", 0.4925, 0.0469, 0.3218]], "relaxed_in": "r²SCAN+rVV10", "starting_structure": "a measured one from the Crystallography Open Database"}, "values": {"r²SCAN_gap_without_the_coupling_eV": 2.65, "r²SCAN_gap_with_the_coupling_eV": 2.65, "valence_top_at": "zone-boundary point k = (0, 0.5, 0.5)", "conduction_bottom_at": "zone-boundary point k = (0, 0, 0.5)", "valence_spin_splitting_meV": 0, "valence_spin_splitting_coefficient_α_eV_Å": 0, "conduction_spin_splitting_meV": 0, "conduction_spin_splitting_coefficient_α_eV_Å": 0}, "ground_state": {"method": "r²SCAN+rVV10", "program": "dft", "energy_above_hull_meV_per_atom": 191, "magnetic_order": "none"}, "notes_on_the_results": {"notes": ["Without the coupling, neither edge is a threefold level that lies clear of the other bands, so no split-off energy is given.", "The remaining notes are on the crystal's structure and ground state.", "Its volume ends 8% smaller than in the measured structure from which it began. The calculation leaves out thermal and zero-point expansion."]}, "run_times": {"this_property": ["r²SCAN single point, 2 runs (76 atoms): 9 s (16 k-points) and 18 s (72 k-points) on 16 vCPUs (AMD EPYC).", "r²SCAN single point with band energies, 3 runs (76 atoms, 16 k-points): from 17 s (bands at 49 k-points) to 65 s (bands at 30 k-points) on 16 vCPUs, summing to 1.9 min.", "r²SCAN+SOC single point with band energies (76 atoms, 16 k-points, with a search for the band edges over many further k-points): 24 s on 16 vCPUs (AMD EPYC).", "Together these used 44 vCPU-minutes."]}}